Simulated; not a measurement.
{"material": "amorphous SiO₂/largely crystalline HfO₂ with an oxide layer of 50% Ag and 50% Ba", "family": "dipole layers between amorphous silica and largely crystalline hafnia", "design": {"dopant": "Ag", "codopant": "Ba", "share": 50}, "added_cations_1e14_per_cm2": {"Ag": 3.63, "Ba": 3.63}, "method": "Learned potentials made this structure. NEP89 quenched the two films, and PET-MAD relaxed them, and then, with every mass set to 25 u, melted the middle of the stack at 5000 K, held it at 3200 K for 4.5 ps, cooled it to 1400 K in 9 ps and then to 100 K, and relaxed it. r²SCAN at 500 eV (PAW, Γ point, dipole correction) then relaxed it for up to 12 steps, towards 0.12 eV/Å. Atoms tagged 0 stayed where the potentials put them, and those tagged 2 moved as one body. The undoped stacks' and crystalline oxides' values were calculated beforehand in the DFT code, with the same PAW files. A threshold shift is the vacuum step of a blank, which is the same stack with a layer of HfO₂, less this stack's.", "check_against_measurements": "This method missed its check: for six elements, differences between mean shifts were 0.32 V off, where 0.25 was allowed and predicting no change gives 0.44. That supports a large change's direction, and not its size. The other quantities are unchecked. No measured shift was compared for Ag. No measured shift was compared for Ba.", "limits": "There is no silicon channel, gate metal or fixed charge, and the layer was put at the interface by hand. The potentials have no explicit long-range electrostatics. PET-MAD's energies favour large dipoles more than r²SCAN's do, so it probably exaggerates differences between layers. The slab's free faces can set its gap. The melt's height is fixed by an assumed volume for each oxide, which the added thickness mostly repeats.", "note": "This is one small glass. Its step scatters from glass to glass by 0.6 to 1.2 V, depending on the layer, so only the mean of many is a prediction. A state's shares are as the DFT code divides it among the atoms, and another division would give other shares.", "zero_of_the_shifts": "The blank only adds HfO₂ to HfO₂, which should shift nothing, yet its vacuum step lies 0.26 ± 0.05 V from that of the stack with no layer, for an unknown cause. So the zero of these shifts is unsure by about that much, and those from the blank were mostly more negative than the measured ones.", "threshold_shift_of_all_cells_V": {"mean": -1.157, "standard_error": 0.089, "cells": 121, "mean_from_the_stack_with_no_layer": -0.899}, "r2SCAN": {"vacuum_step_hafnia_less_silica_eV": -0.67, "slab_gap_eV": 2.257, "highest_filled_state_shares": {"Si": 0.01, "O": 0.43, "Hf": 0.02, "Ba": 0.01, "Ag": 0.53}, "lowest_empty_state_shares": {"Si": 0.05, "O": 0.41, "Hf": 0.0, "Ba": 0.01, "Ag": 0.53}, "threshold_shift_V": -1.195, "largest_force_left_eV_per_angstrom": 0.107, "dopants": {"Ag": {"effective_coordination_number": 3.14, "oxygen_bond_angstrom": 2.362, "share_of_its_oxygens_on_Si": 0.88, "share_of_its_oxygens_on_Hf": 0.12}, "Ba": {"effective_coordination_number": 6.52, "oxygen_bond_angstrom": 2.756, "share_of_its_oxygens_on_Si": 0.57, "share_of_its_oxygens_on_Hf": 0.57}}, "Si_O_Si_bridges": 42, "oxygens_on_one_Si": 12, "O_O_bonds": 0}, "structure_from_the_learned_potentials": {"cell_angstrom": [10.5, 10.5, 29.0], "elements": "Si O O O O Si O Si O O O O O O O O Si O O O O Si Si O Si Si Si Si O O O O O O O O O Si O O O Si Si O O O Si O Si Si Si Si O O Si O O O O O O O Si Si O O Si Si O Si O O O O O O O Hf O O O O O O Hf Hf Hf Hf Hf Hf Hf O O Hf Hf Hf Hf Hf Hf Hf Hf Hf Hf O O O O O Hf O O O Hf O O Hf O O O O O O O O O O O O O Hf O O Hf O O O O O Hf O O O O O Ba O O Ag Ba O O Ag Ag Ag O Ba O Ba", "tags": "00000110011001011111111110001000100000011011111001110100100101001111111022111212111212111222212111111221221221112122111222122212221122221112211211111111111111", "positions_angstrom": [[9.438, 1.567, 7.22], [3.667, 6.087, 7.38], [10.252, 8.343, 5.6], [7.912, 2.169, 7.373], [0.241, 3.894, 8.502], [0.602, 7.697, 11.976], [8.628, 0.456, 12.811], [0.986, 3.529, 7.128], [6.335, 0.138, 7.135], [6.866, 5.698, 11.346], [4.402, 8.166, 13.47], [3.45, 8.221, 8.903], [4.907, 9.695, 5.243], [1.261, 2.147, 10.665], [9.073, 8.654, 8.099], [0.909, 3.726, 12.9], [10.41, 4.87, 12.313], [7.124, 8.27, 13.613], [0.271, 4.994, 10.748], [3.842, 9.306, 18.932], [2.216, 7.529, 12.079], [6.496, 7.058, 10.56], [8.02, 8.657, 14.979], [0.037, 6.396, 12.831], [9.835, 4.796, 9.458], [6.342, 1.71, 7.49], [2.511, 9.424, 8.313], [1.383, 8.343, 5.803], [0.121, 9.038, 12.693], [2.467, 2.821, 7.251], [5.47, 8.047, 7.183], [5.261, 2.635, 6.674], [5.576, 10.444, 12.864], [9.355, 0.16, 6.44], [1.267, 4.969, 6.454], [10.402, 2.577, 6.364], [9.43, 6.233, 8.84], [3.481, 10.419, 5.655], [10.253, 1.352, 8.614], [1.844, 10.363, 9.425], [5.496, 6.5, 9.312], [2.72, 5.62, 6.133], [5.957, 9.889, 16.477], [8.454, 4.079, 9.967], [5.959, 1.906, 9.061], [2.029, 8.307, 14.562], [1.542, 2.319, 12.282], [7.583, 8.795, 5.855], [6.082, 9.27, 6.32], [5.763, 8.857, 12.867], [2.963, 7.409, 13.571], [9.278, 7.717, 9.4], [2.229, 6.995, 5.37], [10.094, 0.129, 10.78], [9.071, 9.065, 6.511], [2.196, 9.582, 5.085], [3.103, 2.215, 12.578], [1.453, 8.596, 7.409], [3.56, 4.339, 5.467], [7.841, 7.819, 10.117], [3.37, 10.364, 7.295], [0.021, 7.858, 10.438], [4.518, 7.212, 8.192], [3.714, 2.834, 6.154], [0.77, 1.052, 12.988], [8.876, 4.37, 12.547], [10.086, 0.028, 12.43], [7.671, 4.268, 11.427], [6.69, 3.091, 11.798], [0.648, 0.886, 9.848], [3.186, 5.945, 14.169], [3.457, 1.497, 5.224], [0.183, 9.84, 21.889], [3.687, 2.067, 22.097], [3.656, 2.018, 18.665], [2.259, 7.55, 17.243], [5.804, 0.763, 20.006], [7.186, 0.594, 23.478], [5.604, 3.642, 20.249], [7.182, 9.84, 21.89], [8.827, 8.522, 20.251], [4.478, 6.144, 19.59], [1.969, 3.239, 20.356], [5.434, 7.001, 23.908], [6.354, 6.127, 20.16], [3.685, 0.593, 23.476], [0.762, 8.606, 16.115], [7.131, 9.653, 19.741], [2.86, 7.475, 19.05], [1.934, 8.432, 22.373], [8.934, 3.185, 22.393], [8.932, 4.559, 23.862], [1.935, 1.744, 23.913], [9.01, 7.13, 17.73], [5.434, 8.431, 22.373], [10.465, 9.816, 19.716], [1.81, 1.634, 17.612], [7.242, 2.306, 19.59], [4.88, 2.791, 16.834], [3.601, 4.222, 19.575], [3.727, 0.39, 19.913], [7.183, 5.851, 23.488], [3.683, 5.851, 23.487], [7.751, 7.464, 16.059], [8.933, 7.0, 23.908], [5.432, 9.805, 23.84], [10.122, 8.85, 17.992], [1.932, 4.559, 23.862], [5.435, 3.183, 22.394], [5.852, 8.133, 20.338], [6.718, 2.715, 17.817], [1.588, 0.53, 19.417], [0.184, 5.85, 23.486], [7.259, 10.03, 15.46], [3.682, 4.591, 21.908], [0.185, 0.594, 23.476], [6.707, 9.537, 17.874], [7.193, 6.308, 18.501], [8.91, 3.323, 20.241], [0.183, 4.592, 21.907], [5.434, 4.559, 23.862], [7.184, 4.593, 21.907], [1.574, 8.45, 20.237], [0.184, 2.069, 22.098], [8.937, 9.804, 23.841], [1.933, 7.0, 23.906], [4.892, 8.821, 16.03], [3.684, 7.315, 22.091], [0.183, 7.314, 22.09], [8.934, 8.43, 22.373], [0.588, 3.164, 17.948], [1.353, 0.037, 16.518], [1.936, 3.183, 22.393], [8.935, 1.743, 23.915], [7.184, 7.314, 22.09], [7.186, 2.069, 22.099], [8.633, 0.604, 19.59], [4.035, 4.466, 17.636], [0.24, 4.268, 19.639], [5.437, 1.744, 23.915], [1.935, 9.806, 23.842], [1.999, 5.537, 19.306], [9.798, 5.785, 18.918], [3.679, 9.839, 21.888], [7.141, 1.862, 14.199], [5.539, 3.71, 15.248], [5.713, 8.18, 11.363], [7.509, 0.968, 10.787], [5.403, 6.371, 16.068], [2.9, 2.394, 16.133], [10.334, 6.747, 16.351], [4.097, 3.946, 13.583], [5.6, 4.07, 9.306], [4.751, 1.669, 11.096], [9.585, 9.006, 15.014], [3.312, 0.189, 14.528], [5.29, 0.865, 16.286], [1.713, 5.048, 16.206]]}, "structure_after_r2SCAN": {"cell_angstrom": [10.5, 10.5, 29.0], "elements": "Si O O O O Si O Si O O O O O O O O Si O O O O Si Si O Si Si Si Si O O O O O O O O O Si O O O Si Si O O O Si O Si Si Si Si O O Si O O O O O O O Si Si O O Si Si O Si O O O O O O O Hf O O O O O O Hf Hf Hf Hf Hf Hf Hf O O Hf Hf Hf Hf Hf Hf Hf Hf Hf Hf O O O O O Hf O O O Hf O O Hf O O O O O O O O O O O O O Hf O O Hf O O O O O Hf O O O O O Ba O O Ag Ba O O Ag Ag Ag O Ba O Ba", "tags": "00000110011001011111111110001000100000011011111001110100100101001111111022111212111212111222212111111221221221112122111222122212221122221112211211111111111111", "positions_angstrom": [[9.438, 1.567, 7.22], [3.667, 6.087, 7.38], [10.252, 8.343, 5.6], [7.912, 2.169, 7.373], [0.241, 3.894, 8.502], [0.246, 7.737, 12.106], [8.308, 0.608, 12.673], [0.986, 3.529, 7.128], [6.335, 0.138, 7.135], [6.86, 5.758, 11.37], [4.045, 8.171, 13.58], [3.45, 8.221, 8.903], [4.907, 9.695, 5.243], [1.16, 2.11, 10.736], [9.073, 8.654, 8.099], [0.724, 3.723, 12.956], [10.222, 4.843, 12.337], [6.752, 8.363, 13.833], [0.159, 4.969, 10.791], [3.209, 9.485, 19.168], [1.853, 7.635, 12.291], [6.38, 7.094, 10.615], [7.596, 8.803, 15.196], [-0.294, 6.37, 12.875], [9.788, 4.778, 9.452], [6.342, 1.71, 7.49], [2.511, 9.424, 8.313], [1.383, 8.343, 5.803], [-0.366, 9.047, 12.796], [2.467, 2.821, 7.251], [5.47, 8.047, 7.183], [5.261, 2.635, 6.674], [5.208, 10.442, 12.956], [9.355, 0.16, 6.44], [1.267, 4.969, 6.454], [10.402, 2.577, 6.364], [9.43, 6.233, 8.84], [3.481, 10.419, 5.655], [10.253, 1.352, 8.614], [1.811, 10.355, 9.425], [5.417, 6.513, 9.366], [2.72, 5.62, 6.133], [5.535, 10.114, 16.608], [8.373, 4.085, 9.926], [5.921, 1.837, 9.053], [1.625, 8.427, 14.774], [1.333, 2.296, 12.364], [7.583, 8.795, 5.855], [6.082, 9.27, 6.32], [5.419, 8.852, 12.996], [2.563, 7.513, 13.79], [9.155, 7.706, 9.404], [2.229, 6.995, 5.37], [10.011, 0.093, 10.779], [9.071, 9.065, 6.511], [2.196, 9.582, 5.085], [2.876, 2.192, 12.747], [1.453, 8.596, 7.409], [3.56, 4.339, 5.467], [7.677, 7.856, 10.039], [3.37, 10.364, 7.295], [-0.194, 7.862, 10.532], [4.518, 7.212, 8.192], [3.714, 2.834, 6.154], [0.473, 1.06, 13.035], [8.713, 4.259, 12.515], [9.776, 0.078, 12.411], [7.548, 4.274, 11.363], [6.436, 3.192, 11.679], [0.59, 0.85, 9.877], [2.731, 6.055, 14.423], [3.457, 1.497, 5.224], [-0.484, 10.059, 22.121], [3.02, 2.285, 22.329], [3.05, 2.178, 18.862], [1.77, 7.696, 17.481], [5.156, 0.931, 20.231], [6.519, 0.813, 23.71], [4.933, 3.799, 20.501], [6.515, 10.059, 22.123], [8.188, 8.705, 20.456], [3.862, 6.316, 19.821], [1.34, 3.418, 20.583], [4.767, 7.22, 24.141], [5.732, 6.364, 20.412], [3.018, 0.811, 23.708], [0.302, 8.748, 16.331], [6.48, 9.845, 19.956], [2.245, 7.632, 19.322], [1.267, 8.65, 22.606], [8.268, 3.403, 22.625], [8.266, 4.777, 24.094], [1.269, 1.963, 24.145], [8.481, 7.35, 18.016], [4.768, 8.65, 22.605], [9.832, 10.034, 19.951], [1.262, 1.798, 17.782], [6.593, 2.488, 19.865], [4.37, 2.979, 16.999], [2.988, 4.382, 19.772], [3.076, 0.562, 20.143], [6.517, 6.069, 23.72], [3.017, 6.07, 23.719], [7.26, 7.684, 16.333], [8.267, 7.218, 24.14], [4.766, 10.024, 24.072], [9.611, 9.064, 18.208], [1.265, 4.777, 24.094], [4.769, 3.402, 22.626], [5.19, 8.348, 20.567], [6.126, 2.958, 18.104], [0.954, 0.72, 19.604], [-0.483, 6.069, 23.718], [6.869, 10.221, 15.623], [3.016, 4.81, 22.14], [-0.482, 0.813, 23.708], [6.169, 9.777, 18.057], [6.596, 6.568, 18.779], [8.272, 3.508, 20.477], [-0.484, 4.811, 22.139], [4.767, 4.778, 24.094], [6.518, 4.811, 22.139], [0.94, 8.641, 20.476], [-0.482, 2.288, 22.33], [8.27, 10.022, 24.073], [1.266, 7.219, 24.139], [4.477, 9.056, 16.107], [3.018, 7.533, 22.324], [-0.484, 7.532, 22.322], [8.268, 8.648, 22.606], [0.015, 3.318, 18.132], [0.881, 0.171, 16.702], [1.269, 3.402, 22.625], [8.268, 1.962, 24.147], [6.517, 7.532, 22.322], [6.52, 2.287, 22.331], [7.992, 0.783, 19.849], [3.47, 4.628, 17.836], [-0.384, 4.397, 19.836], [4.77, 1.962, 24.148], [1.269, 10.024, 24.074], [1.379, 5.696, 19.5], [9.192, 5.932, 19.152], [3.013, 10.058, 22.12], [6.66, 1.95, 14.17], [5.132, 3.876, 15.464], [5.574, 8.136, 11.51], [7.262, 0.99, 10.702], [4.894, 6.566, 16.355], [2.39, 2.54, 16.313], [9.819, 6.938, 16.65], [3.616, 4.045, 13.817], [5.332, 3.936, 9.558], [4.568, 1.505, 11.299], [9.163, 9.129, 15.182], [2.892, 0.283, 14.754], [4.889, 1.094, 16.4], [1.161, 5.205, 16.436]]}, "run_times": ["melt and quench of 2 cells with the learned potential PET-MAD, 64 runs (158 atoms): 1,926 to 5,491 s each on 4 vCPUs (AMD EPYC, Intel Xeon).", "r²SCAN relaxation, 122 runs (158 atoms): 113 to 1,238 s each on 16 vCPUs (AMD EPYC, Intel Xeon).", "HSE06 single point, 3 runs (158 atoms): 436 to 869 s each on 16 vCPUs (AMD EPYC, Intel Xeon)."]}